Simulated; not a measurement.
{"formula": "Au3Sb2", "space_group": "C2/c", "property": "plasma frequency and Fermi velocity", "method": {"name": "r²SCAN", "program": "The DFT code and BoltzTraP2 26.3.1", "known_error": "In our tests on 28 metals, its plasma frequencies missed the measured ones by 13% in the median and were mostly too high, most of all in the magnets Fe and FeSn, at 1.7 and 2.6 times the measured."}, "notes": ["BoltzTraP2 interpolated the bands from 1963 irreducible k-points. The sums over the Fermi surface are at 300 K, without spin–orbit coupling. The plasma frequency is Drude's, unscreened. All electrons are taken to have one mean free path λ, which isn't calculated. Correlations that make electrons heavier are left out."], "values": {"plasma_frequency_eV": 4.06, "rms_fermi_velocity_1e5_m_per_s": 6.35, "resistivity_times_mean_free_path_1e-16_ohm_m2": 20.3, "lowest_plasma_frequency_eV": 3.72, "highest_plasma_frequency_eV": 4.26, "resistivity_times_mean_free_path_along_best_axis_1e-16_ohm_m2": 18.2, "resistivity_times_mean_free_path_along_worst_axis_1e-16_ohm_m2": 23.5}, "structure": {"cell": {"a": 12.074, "b": 6.629, "c": 8.021, "beta": 131.62}, "sites": [["Au", "4e", 0, 0.0577, 0.25], ["Au", "8f", 0.1282, 0.299, 0.7739], ["Sb", "8f", 0.1286, 0.3094, 0.1612]], "relaxed_in": "r²SCAN", "starting_structure": "a calculated one from the Alexandria database"}, "ground_state": {"method": "r²SCAN", "program": "dft", "energy_above_hull_meV_per_atom": 46, "magnetic_order": "none"}, "notes_on_the_results": {"notes": ["The plasma frequency is 4.26 eV along b, 4.19 at 5° from a and 3.72 at 5° from the normal to the ab plane, with a root mean square of 4.06. On their own k-mesh, these sums have 0.38 states per eV and atom at the Fermi level.", "The resistivity times λ is 18.2 × 10⁻¹⁶ Ω m² at 9° from a, 19.9 along b and 23.5 at 9° from the normal to the ab plane, with a harmonic mean of 20.3."]}, "run_times": {"this_property": ["r²SCAN single point with band energies, 8 runs (10 atoms, 6×6×6 k-mesh): from 16 s (bands at 95 k-points) to 64 s (bands at 982 k-points) on 16 vCPUs (Intel Xeon), summing to 4.5 min.", "BoltzTraP2, band interpolation and Boltzmann transport, 4 runs (10 atoms): from 3 s (4 bands, 95 irreducible k-points) to 17 s (5 bands, 1,963 irreducible k-points) on 4 vCPUs (AMD EPYC), summing to 29 s.", "Together these used 74 vCPU-minutes."]}}